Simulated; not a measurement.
{"material": "amorphous Si₀.₆Zr₀.₄O₁.₄₅N₀.₃₆ on GaN", "family": "amorphous insulators on GaN and silicon carbide", "design": {"channel": "GaN", "host": "Si", "guest": "Zr", "share": 0.4, "nitrogen": 0.2}, "what": "one cell of amorphous Si₀.₆Zr₀.₄O₁.₄₅N₀.₃₆", "formula": "Zr16N14O59Si24", "method": "Quenched from the melt with the learned potential PET-MAD, which also gave the vibrations, and relaxed with its cell in r²SCAN (our DFT code). The gap with vibrations is from one snapshot, so its difference from the gap at rest is noisy. A gap is at Γ. It passes over one filled level for every 20 anions, and up to as many empty ones that are spread over fewer than ten atoms. The optical permittivity is from r²SCAN in VASP.", "check_against_measurements": {"summary": "Barriers for holes were compared with 18 photoemission values from three groups, mostly of simple oxides on GaN. A change of insulator within one group's values was 0.63 eV off, against 1.03 eV for predicting no change, but among the metal oxides alone it was hardly better than predicting no change. Barriers for electrons failed the same check (1.6 eV off, no better than no change), and oxynitrides, the interface's own dipole and the other properties are unchecked.", "properties": {"barrier for holes": {"bar": "missed, with an error in a change of 0.63 eV, where 0.5 was allowed and predicting no change gives 1.03", "least_change_taken_as_resolved": "0.65 eV"}}, "failed": {"barrier for electrons": "an error in a change of 1.63 eV, against a bar of 0.50 and 1.60 for predicting no change"}}, "known_limit": "Against 12 measured cases on GaN and SiC, ten of this method's conduction edges were within about 0.8 eV, as often high as low. MgO's was about 3 eV too low, and that of an oxide of Al and Ti 1.5 eV too high. So a change in the barrier for electrons between insulators was no better than predicting none.", "caveats": ["By our own rule, a cell is partly crystallised if its cations' strongest Bragg peak is over half a perfect crystal's. Glassy ones have 0.15 to 0.4 of it, and some lie between.", "The hybrid's gaps of these glasses can miss those of real films by about 2 eV either way. Silica's is 9.9 eV against a measured 8.9 (Afanas'ev and Stesmans, 2000), and MgO's barriers on GaN are 2.3 eV for holes and 0.1 for electrons, against a measured 1.2 and 2.8 (Supardan and colleagues, 2019)."], "quench_ps": 13.8, "partly_crystallised": false, "density_g_cm3": 3.314, "optical_permittivity_zz": 3.14, "gap_ev": {"r2scan": 4.112, "hse06": 4.585, "dielectric_dependent_pbe0": 5.959, "dielectric_dependent_pbe0_with_vibrations": 5.966}, "cations": {"Si": {"anions_around": 3.958, "median_bond_angstrom": 1.641}, "Zr": {"anions_around": 5.688, "median_bond_angstrom": 2.14}}, "largest_force_left_ev_angstrom": 0.041, "structure_from_learned_potential": {"lattice_angstrom": [[11.793, 0.0, 0.0], [0.0, 11.793, 0.0], [0.0, 0.0, 11.793]], "sites_fractional": [["Si", 0.7804, 0.1018, 0.6178], ["O", 0.5591, 0.1558, 0.1958], ["O", 0.6276, 0.6933, 0.0075], ["O", 0.2967, 0.4856, 0.7181], ["O", 0.5247, 0.6862, 0.4754], ["Si", 0.2486, 0.809, 0.3383], ["Si", 0.1638, 0.9554, 0.148], ["O", 0.381, 0.0742, 0.8867], ["O", 0.0796, 0.3145, 0.5724], ["O", 0.5593, 0.9369, 0.5481], ["O", 0.1531, 0.5377, 0.2285], ["Si", 0.3302, 0.5157, 0.5878], ["Zr", 0.4432, 0.3954, 0.3874], ["O", 0.3426, 0.6817, 0.0812], ["O", 0.7865, 0.2689, 0.2097], ["N", 0.8131, 0.5988, 0.9532], ["Zr", 0.7376, 0.4341, 0.2858], ["Zr", 0.1767, 0.6535, 0.1179], ["O", 0.1629, 0.6091, 0.9555], ["Si", 0.558, 0.5953, 0.5734], ["O", 0.6917, 0.5069, 0.1387], ["O", 0.7164, 0.4543, 0.8019], ["Si", 0.7907, 0.6117, 0.5024], ["Si", 0.9747, 0.6299, 0.7138], ["O", 0.5633, 0.7522, 0.2688], ["Zr", 0.1684, 0.5199, 0.8193], ["O", 0.0623, 0.4916, 0.445], ["O", 0.611, 0.3652, 0.3678], ["O", 0.0251, 0.9667, 0.1172], ["O", 0.804, 0.9769, 0.6637], ["O", 0.4699, 0.4867, 0.5625], ["Zr", 0.1873, 0.2436, 0.2055], ["Zr", 0.8923, 0.8242, 0.18], ["O", 0.4734, 0.5419, 0.3119], ["N", 0.1379, 0.7699, 0.4255], ["N", 0.245, 0.9547, 0.029], ["Si", 0.4524, 0.2366, 0.1546], ["Si", 0.0232, 0.8595, 0.4402], ["O", 0.9871, 0.524, 0.8008], ["Zr", 0.1982, 0.7615, 0.5943], ["O", 0.8473, 0.8287, 0.9911], ["N", 0.3781, 0.2731, 0.2779], ["N", 0.351, 0.1454, 0.1104], ["Zr", 0.4096, 0.0168, 0.5875], ["Si", 0.609, 0.0218, 0.4553], ["O", 0.5561, 0.2607, 0.8554], ["O", 0.3445, 0.3278, 0.9033], ["Si", 0.8429, 0.7301, 0.8963], ["Si", 0.207, 0.0031, 0.4739], ["Zr", 0.72, 0.0932, 0.1842], ["Zr", 0.8243, 0.8089, 0.639], ["O", 0.9398, 0.741, 0.7963], ["Si", 0.2169, 0.3026, 0.9507], ["N", 0.8779, 0.6246, 0.6172], ["N", 0.3138, 0.6567, 0.5732], ["Zr", 0.6249, 0.5852, 0.8465], ["Si", 0.583, 0.1577, 0.769], ["Si", 0.4597, 0.9689, 0.8475], ["O", 0.9803, 0.8382, 0.5704], ["Si", 0.9441, 0.0816, 0.1399], ["O", 0.1287, 0.3646, 0.8683], ["O", 0.7159, 0.0972, 0.4958], ["O", 0.6481, 0.9654, 0.334], ["O", 0.7792, 0.7046, 0.1736], ["O", 0.9015, 0.1669, 0.586], ["O", 0.7066, 0.1749, 0.7089], ["N", 0.4829, 0.8711, 0.9487], ["O", 0.1101, 0.6463, 0.6944], ["O", 0.4958, 0.0967, 0.4281], ["N", 0.2037, 0.8281, 0.201], ["O", 0.0738, 0.9915, 0.4397], ["N", 0.6718, 0.9207, 0.128], ["O", 0.4165, 0.9215, 0.7289], ["O", 0.2334, 0.9438, 0.5994], ["O", 0.4853, 0.1419, 0.6742], ["Zr", 0.9989, 0.5574, 0.3037], ["N", 0.8298, 0.5536, 0.3782], ["O", 0.9295, 0.8341, 0.3451], ["Zr", 0.6534, 0.8685, 0.9645], ["Zr", 0.372, 0.8389, 0.0849], ["O", 0.138, 0.3019, 0.3533], ["O", 0.8699, 0.0298, 0.2476], ["O", 0.1914, 0.1668, 0.95], ["O", 0.8773, 0.3448, 0.0147], ["O", 0.8331, 0.0953, 0.0544], ["O", 0.4561, 0.9329, 0.2163], ["O", 0.6791, 0.54, 0.5431], ["O", 0.5092, 0.48, 0.9027], ["O", 0.5, 0.3276, 0.0637], ["O", 0.2794, 0.1201, 0.4781], ["O", 0.7508, 0.7491, 0.5048], ["Si", 0.9067, 0.3077, 0.1436], ["Si", 0.5858, 0.8839, 0.2372], ["O", 0.7314, 0.7703, 0.8159], ["N", 0.3036, 0.932, 0.3911], ["O", 0.35, 0.7176, 0.3257], ["N", 0.283, 0.4207, 0.4892], ["Si", 0.2946, 0.0843, 0.9927], ["O", 0.0062, 0.6977, 0.1711], ["Si", 0.7301, 0.622, 0.0766], ["Si", 0.4775, 0.3497, 0.9287], ["Zr", 0.374, 0.0753, 0.3026], ["Si", 0.9706, 0.2712, 0.6351], ["N", 0.0095, 0.207, 0.1544], ["O", 0.1898, 0.0636, 0.2343], ["O", 0.5901, 0.0315, 0.8387], ["O", 0.2057, 0.351, 0.0783], ["Si", 0.4773, 0.6737, 0.3476], ["O", 0.927, 0.4257, 0.2165], ["O", 0.5611, 0.6416, 0.7021], ["Zr", 0.8618, 0.4273, 0.8728], ["Si", 0.148, 0.3853, 0.4614], ["O", 0.9216, 0.3166, 0.7478]]}, "structure_after_r2scan": {"lattice_angstrom": [[11.99, -0.113, 0.056], [-0.113, 11.647, -0.226], [0.056, -0.226, 11.75]], "sites_fractional": [["Si", 0.777, 0.1063, 0.6136], ["O", 0.5642, 0.1627, 0.1851], ["O", 0.6295, 0.6903, 0.0061], ["O", 0.2988, 0.4953, 0.7221], ["O", 0.5244, 0.6929, 0.4762], ["Si", 0.2467, 0.8111, 0.3391], ["Si", 0.1644, 0.9513, 0.1455], ["O", 0.3841, 0.0659, 0.8864], ["O", 0.0782, 0.3173, 0.5734], ["O", 0.5528, 0.9397, 0.5369], ["O", 0.1522, 0.5365, 0.2319], ["Si", 0.3291, 0.5227, 0.5904], ["Zr", 0.4432, 0.4, 0.3886], ["O", 0.336, 0.6766, 0.0777], ["O", 0.7903, 0.2662, 0.2088], ["N", 0.8142, 0.5996, 0.9539], ["Zr", 0.7388, 0.4333, 0.2826], ["Zr", 0.1723, 0.6483, 0.1187], ["O", 0.1512, 0.6077, 0.9542], ["Si", 0.5578, 0.6035, 0.5728], ["O", 0.6962, 0.5069, 0.1374], ["O", 0.7206, 0.4472, 0.7986], ["Si", 0.7899, 0.6118, 0.505], ["Si", 0.9726, 0.6246, 0.7138], ["O", 0.5568, 0.7571, 0.2675], ["Zr", 0.1632, 0.517, 0.8148], ["O", 0.0657, 0.4929, 0.4498], ["O", 0.6084, 0.3714, 0.3618], ["O", 0.0285, 0.9604, 0.1141], ["O", 0.8038, 0.9803, 0.6524], ["O", 0.4668, 0.4949, 0.563], ["Zr", 0.1868, 0.2436, 0.2], ["Zr", 0.8978, 0.8227, 0.1877], ["O", 0.4678, 0.545, 0.3102], ["N", 0.1376, 0.77, 0.426], ["N", 0.2459, 0.9485, 0.0264], ["Si", 0.4537, 0.2374, 0.1547], ["Si", 0.0261, 0.8603, 0.4477], ["O", 0.9842, 0.5176, 0.7977], ["Zr", 0.1936, 0.7637, 0.598], ["O", 0.8525, 0.8306, 0.0008], ["N", 0.3788, 0.272, 0.28], ["N", 0.3518, 0.1442, 0.1106], ["Zr", 0.4088, 0.0172, 0.5874], ["Si", 0.6031, 0.0296, 0.4504], ["O", 0.561, 0.2541, 0.8676], ["O", 0.3506, 0.3217, 0.9006], ["Si", 0.8482, 0.7321, 0.9019], ["Si", 0.206, 0.0099, 0.4827], ["Zr", 0.7182, 0.0917, 0.1766], ["Zr", 0.832, 0.811, 0.6468], ["O", 0.9449, 0.7388, 0.8017], ["Si", 0.2236, 0.2997, 0.9463], ["N", 0.8732, 0.621, 0.6216], ["N", 0.3118, 0.6646, 0.5762], ["Zr", 0.6309, 0.5803, 0.8428], ["Si", 0.5855, 0.1532, 0.7734], ["Si", 0.4598, 0.9596, 0.8423], ["O", 0.9883, 0.837, 0.5793], ["Si", 0.9435, 0.0737, 0.1326], ["O", 0.1388, 0.3579, 0.8624], ["O", 0.7081, 0.1058, 0.4953], ["O", 0.6441, 0.9735, 0.327], ["O", 0.7746, 0.7121, 0.1771], ["O", 0.8936, 0.1756, 0.5771], ["O", 0.7075, 0.174, 0.7142], ["N", 0.4804, 0.8604, 0.9405], ["O", 0.1057, 0.6399, 0.6893], ["O", 0.4929, 0.1039, 0.4257], ["N", 0.2044, 0.8259, 0.2005], ["O", 0.0751, 0.9952, 0.4496], ["N", 0.6557, 0.9247, 0.119], ["O", 0.4168, 0.9149, 0.7208], ["O", 0.2325, 0.9485, 0.6045], ["O", 0.489, 0.1407, 0.6787], ["Zr", 0.0023, 0.558, 0.3119], ["N", 0.8325, 0.5539, 0.3788], ["O", 0.9315, 0.835, 0.355], ["Zr", 0.6482, 0.8658, 0.9575], ["Zr", 0.3707, 0.8348, 0.0791], ["O", 0.1395, 0.3004, 0.3517], ["O", 0.8665, 0.0161, 0.2353], ["O", 0.1977, 0.1616, 0.9498], ["O", 0.8809, 0.343, 0.0161], ["O", 0.8341, 0.0902, 0.049], ["O", 0.4493, 0.9356, 0.216], ["O", 0.674, 0.5439, 0.5376], ["O", 0.5153, 0.4772, 0.9004], ["O", 0.4933, 0.3363, 0.0691], ["O", 0.2797, 0.1279, 0.4884], ["O", 0.7561, 0.7514, 0.5124], ["Si", 0.9106, 0.3049, 0.1435], ["Si", 0.5772, 0.8886, 0.2323], ["O", 0.7415, 0.7729, 0.8195], ["N", 0.298, 0.9388, 0.3933], ["O", 0.349, 0.723, 0.3299], ["N", 0.2825, 0.4229, 0.4913], ["Si", 0.2975, 0.0791, 0.9917], ["O", 0.0059, 0.6928, 0.177], ["Si", 0.7301, 0.6244, 0.0771], ["Si", 0.4797, 0.3485, 0.9324], ["Zr", 0.3688, 0.0796, 0.3052], ["Si", 0.9719, 0.2708, 0.6361], ["N", 0.0093, 0.2019, 0.1516], ["O", 0.1898, 0.0638, 0.2322], ["O", 0.5893, 0.0239, 0.836], ["O", 0.2087, 0.352, 0.0752], ["Si", 0.4736, 0.6789, 0.3489], ["O", 0.9323, 0.4243, 0.2194], ["O", 0.5665, 0.6471, 0.7046], ["Zr", 0.8609, 0.4235, 0.8753], ["Si", 0.1492, 0.3859, 0.4628], ["O", 0.929, 0.3052, 0.7568]]}, "run_times": ["r²SCAN and HSE06 on the channel's crystal in our DFT code (4 atoms): 11 s on 16 vCPUs (Intel Xeon).", "melt, quench and vibrations of the glass with PET-MAD, 6 runs (113 atoms): 2,945 to 4,755 s each on 4 vCPUs (AMD EPYC).", "r²SCAN relaxation of the glass in our DFT code, 6 runs (113 atoms): 124 to 334 s each on 16 vCPUs (AMD EPYC, Intel Xeon).", "levels of the glass in our DFT code, once with HSE06 and twice with dielectric-dependent PBE0, 6 runs (113 atoms): 223 to 421 s each on 16 vCPUs (AMD EPYC, Intel Xeon).", "melt and quench of the insulator on the channel with PET-MAD, 10 runs (289 atoms): 1,328 to 1,519 s each on 16 vCPUs (AMD EPYC).", "r²SCAN relaxation of the stack in our DFT code, 10 runs (379 atoms): 303 to 977 s each on 16 vCPUs (AMD EPYC, Intel Xeon)."]}